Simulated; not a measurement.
{"series": "Selective deposition: Ru(tmm)(CO)₃ [tricarbonyl(trimethylenemethane)ruthenium] on a layer of each inhibitor on bare Ru(10-10)", "what_changes": "the inhibitor", "about": "These values are gathered from the members' own records, and the series may have further members that aren't given here. A pair of members is compared in the methods that have both. The methods disagree on it if two put it in opposite orders, each by more than any stated margin, and it's otherwise too close to tell if one is within that margin. Signs are counted likewise. A percentage is null where the mean size is within the margin. Agreement between methods doesn't show that they're right.", "quantities": [{"quantity": "the whole precursor's adsorption energy on the full layer, in eV", "methods_and_checks": ["Plane-wave PAW DFT on slabs in the DFT code. Learned potentials proposed the structures, r²SCAN+rVV10 converged them, and any other method is a single point on those. Energies have no zero-point terms. Each member has the fastest of its searched reactions, by transition-state theory at 250 °C and 10 Pa, so the sort can change along the series. A product can fall back until its by-product leaves, or until a further step uses it up, which is assumed to take a second. An H atom that splits off an arriving molecule on a metal is assumed not to return. The layer is one packing in a small periodic cell, on an ideal slab, and a missing molecule repeats in every cell. A real layer has a range of gaps, and boundaries and dirt, and can spread aside to make room. A co-reactant can also change it, as by hydrolysing a silane's remaining ligands. So these numbers don't say whether a real film grows. No barrier in a layer has been checked against a measurement. Forty cases on layers were searched again, from another seed and with twice the effort. In r²SCAN+rVV10, 76 bound states moved by 0.06 eV on average (5% of the binding), and three were lower by 0.2 to 0.9 eV. 126 reactions' tops moved by 0.15 eV (13% of their mean distance from the gas's level): 12 were lower by 0.2 to 1.3 eV, and 14 higher by 0.2 to 1.0. So the fastest rate at 250 °C moved over a hundredfold on 17 of 75 faces. Both searches share their potentials and their rules for sites, and can miss the same path. These are calculated steps on ideal slabs, and no forecast of whether or where a film grows, even where the methods agree. A rule that we built on such steps called 22 of 50 published cases of selective deposition rightly (44%), where always saying “no selectivity” gets 25."], "members": [{"member": "SiMe₃(NMe₂) [(dimethylamino)trimethylsilane]", "r²SCAN+rVV10": -0.83, "rev-vdW-DF2": -0.68, "optB88-vdW": -0.98}, {"member": "aniline", "r²SCAN+rVV10": -0.7, "rev-vdW-DF2": -0.57, "optB88-vdW": -0.82}]}, {"quantity": "the energy of the fastest reaction's top on the full layer, from the reactants, in eV", "methods_and_checks": ["Plane-wave PAW DFT on slabs in the DFT code. Learned potentials proposed the structures, r²SCAN+rVV10 converged them, and any other method is a single point on those. Energies have no zero-point terms. Each member has the fastest of its searched reactions, by transition-state theory at 250 °C and 10 Pa, so the sort can change along the series. A product can fall back until its by-product leaves, or until a further step uses it up, which is assumed to take a second. An H atom that splits off an arriving molecule on a metal is assumed not to return. The layer is one packing in a small periodic cell, on an ideal slab, and a missing molecule repeats in every cell. A real layer has a range of gaps, and boundaries and dirt, and can spread aside to make room. A co-reactant can also change it, as by hydrolysing a silane's remaining ligands. So these numbers don't say whether a real film grows. No barrier in a layer has been checked against a measurement. Forty cases on layers were searched again, from another seed and with twice the effort. In r²SCAN+rVV10, 76 bound states moved by 0.06 eV on average (5% of the binding), and three were lower by 0.2 to 0.9 eV. 126 reactions' tops moved by 0.15 eV (13% of their mean distance from the gas's level): 12 were lower by 0.2 to 1.3 eV, and 14 higher by 0.2 to 1.0. So the fastest rate at 250 °C moved over a hundredfold on 17 of 75 faces. Both searches share their potentials and their rules for sites, and can miss the same path. These are calculated steps on ideal slabs, and no forecast of whether or where a film grows, even where the methods agree. A rule that we built on such steps called 22 of 50 published cases of selective deposition rightly (44%), where always saying “no selectivity” gets 25."], "members": [{"member": "SiMe₃(NMe₂) [(dimethylamino)trimethylsilane]", "note": "Ru(tmm)(CO)₃ → Ru(tmm)(CO)₂* + CO*. Its top is a constrained structure, and no saddle.", "r²SCAN+rVV10": -0.15, "rev-vdW-DF2": 0.07, "optB88-vdW": -0.29}, {"member": "aniline", "note": "[C₆H₆N]* + Ru(tmm)(CO)₃ → [C₆H₆N]Ru(tmm)(CO)₂* + CO, where the inhibitor's group is in square brackets.", "r²SCAN+rVV10": 1.1, "rev-vdW-DF2": 1.23, "optB88-vdW": 0.88}]}, {"quantity": "the whole precursor's adsorption energy on the layer with one molecule missing, in eV", "methods_and_checks": ["Plane-wave PAW DFT on slabs in the DFT code. Learned potentials proposed the structures, r²SCAN+rVV10 converged them, and any other method is a single point on those. Energies have no zero-point terms. Each member has the fastest of its searched reactions, by transition-state theory at 250 °C and 10 Pa, so the sort can change along the series. A product can fall back until its by-product leaves, or until a further step uses it up, which is assumed to take a second. An H atom that splits off an arriving molecule on a metal is assumed not to return. The layer is one packing in a small periodic cell, on an ideal slab, and a missing molecule repeats in every cell. A real layer has a range of gaps, and boundaries and dirt, and can spread aside to make room. A co-reactant can also change it, as by hydrolysing a silane's remaining ligands. So these numbers don't say whether a real film grows. No barrier in a layer has been checked against a measurement. Forty cases on layers were searched again, from another seed and with twice the effort. In r²SCAN+rVV10, 76 bound states moved by 0.06 eV on average (5% of the binding), and three were lower by 0.2 to 0.9 eV. 126 reactions' tops moved by 0.15 eV (13% of their mean distance from the gas's level): 12 were lower by 0.2 to 1.3 eV, and 14 higher by 0.2 to 1.0. So the fastest rate at 250 °C moved over a hundredfold on 17 of 75 faces. Both searches share their potentials and their rules for sites, and can miss the same path. These are calculated steps on ideal slabs, and no forecast of whether or where a film grows, even where the methods agree. A rule that we built on such steps called 22 of 50 published cases of selective deposition rightly (44%), where always saying “no selectivity” gets 25."], "members": [{"member": "SiMe₃(NMe₂) [(dimethylamino)trimethylsilane]", "r²SCAN+rVV10": -0.97, "rev-vdW-DF2": -0.77, "optB88-vdW": -0.99}, {"member": "aniline", "r²SCAN+rVV10": -0.94, "rev-vdW-DF2": -0.71, "optB88-vdW": -0.85}]}, {"quantity": "the energy of the fastest reaction's top on the layer with one molecule missing, from the reactants, in eV", "methods_and_checks": ["Plane-wave PAW DFT on slabs in the DFT code. Learned potentials proposed the structures, r²SCAN+rVV10 converged them, and any other method is a single point on those. Energies have no zero-point terms. Each member has the fastest of its searched reactions, by transition-state theory at 250 °C and 10 Pa, so the sort can change along the series. A product can fall back until its by-product leaves, or until a further step uses it up, which is assumed to take a second. An H atom that splits off an arriving molecule on a metal is assumed not to return. The layer is one packing in a small periodic cell, on an ideal slab, and a missing molecule repeats in every cell. A real layer has a range of gaps, and boundaries and dirt, and can spread aside to make room. A co-reactant can also change it, as by hydrolysing a silane's remaining ligands. So these numbers don't say whether a real film grows. No barrier in a layer has been checked against a measurement. Forty cases on layers were searched again, from another seed and with twice the effort. In r²SCAN+rVV10, 76 bound states moved by 0.06 eV on average (5% of the binding), and three were lower by 0.2 to 0.9 eV. 126 reactions' tops moved by 0.15 eV (13% of their mean distance from the gas's level): 12 were lower by 0.2 to 1.3 eV, and 14 higher by 0.2 to 1.0. So the fastest rate at 250 °C moved over a hundredfold on 17 of 75 faces. Both searches share their potentials and their rules for sites, and can miss the same path. These are calculated steps on ideal slabs, and no forecast of whether or where a film grows, even where the methods agree. A rule that we built on such steps called 22 of 50 published cases of selective deposition rightly (44%), where always saying “no selectivity” gets 25."], "members": [{"member": "SiMe₃(NMe₂) [(dimethylamino)trimethylsilane]", "note": "Ru(tmm)(CO)₃ → Ru(tmm)(CO)₂* + CO*. Its top is a constrained structure, and no saddle. Somewhere on its path inhibitors have moved across the face, with no barrier calculated for that.", "r²SCAN+rVV10": -3.22, "rev-vdW-DF2": -2.73, "optB88-vdW": -2.43}, {"member": "aniline", "note": "Ru(tmm)(CO)₃ → C₇H₅O₃Ru* + H*, by C–H scission.", "r²SCAN+rVV10": -0.58, "rev-vdW-DF2": -0.33, "optB88-vdW": -0.39}]}]}